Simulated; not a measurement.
{"material": "amorphous Zn₆₀In₄₀ oxide", "family": "amorphous oxide semiconductors", "design": {"base": "In", "second": "Zn", "second_percent": 60, "third": null, "third_percent": 0, "fourth": null, "fourth_percent": 0}, "nominal_atomic_percent": {"In": 18.18, "O": 54.55, "Zn": 27.27}, "method": "One cell of this glass, which learned potentials quenched from the melt and DFT then relaxed. One cell's values scatter about the glass's. Springs kept the hot anions from pairing. So fast a quench leaves more disorder than a real glass has, and the composition may really crystallise or unmix. VASP then calculated the cells in r²SCAN+rVV10 at one k-point, without spin. A cell counts as relaxed if no force is over 0.15 eV/Å. A learned potential proposes how the ions follow a strain or a field, and directions in which it slides are pinned. That can leave one cell's modulus a fifth too high. The moduli are Voigt's averages, an upper bound. Neighbours are counted within 1.32 times the cation's usual distance to its three nearest anions, and their means are over the cations. The mean bond length averages each kind of bond's median. The formation energy is from the elements' crystals and molecules, whose runs had their own cutoff and k-meshes, with no correction. The electrons' responses are plain r²SCAN's. ε∞ is from our DFT code, by perturbation theory on a 3×3×3 mesh, with the cells as VASP had relaxed them. The ions' part of κ is VASP's, with Born charges from a finite field at one k-point. The spectrum is VASP's, of independent electrons on a 3×3×3 mesh, with the empty bands raised by HSE06's shift. Tauc's line is fitted where α is 30,000 to 200,000 per cm, and no gap is given where it ends well below the cells' lowest transitions. The index is at 633 nm, from our DFT code's ε∞, with that spectrum's dispersion.", "check_against_measurements": {"summary": "Against measurements on dense films and bulk glasses of oxides and oxynitrides, this method's mean error, and its root-mean-square error in a change, were: density 1% low and 5% (45 cases); Young's modulus 18% low and 21% (29 cases); index 1% high and 3% (34 cases); dielectric constant κ 3% low and 37% (76 cases); Tauc gap 13% low and 23% (31 cases, and 1 with no value). Over amorphous materials of all sorts, they were 1% high and 2% for 50 bond lengths, and 1% high and 13% for 53 coordination numbers. No formation energy or thermal conductivity was compared. Those cases had ε∞ from VASP's finite field at one k-point, so the index and κ with our DFT code's ε∞ haven't been compared with measurements.", "properties": {"density": {"bar": "met", "least_change_taken_as_resolved": "12%"}, "Young's modulus": {"bar": "missed, with an error in a change of 21% (23% among films), against a bar of 11% and 64% for predicting no change", "least_change_taken_as_resolved": "26%"}, "refractive index": {"bar": "missed, with an error in a change of 4.1% among films, against a bar of 3.5% and 19% for predicting no change", "least_change_taken_as_resolved": "7%"}, "dielectric constant κ": {"bar": "missed, with an error in a change of 37% (45% among films), against a bar of 15% and 90% for predicting no change", "least_change_taken_as_resolved": "57%"}, "mean bond length": {"bar": "missed, with an error in a change of 2.7% among films, against a bar of 2% and 22% for predicting no change", "least_change_taken_as_resolved": "4%"}, "mean coordination number": {"bar": "missed, with an error in a change of 13% (15% among films), against a bar of 10% and 69% for predicting no change", "least_change_taken_as_resolved": "17%"}}}, "atoms_in_the_cell": {"In": 18, "O": 54, "Zn": 27}, "density_g_per_cm3": 6.193, "youngs_modulus_gpa": 91.266, "mean_coordination": 4.644, "mean_bond_length_angstrom": 2.06, "formation_energy_ev_per_atom": -1.633, "static_dielectric_constant": 13.987, "refractive_index": 2.224, "bulk_modulus_gpa": 94.602, "shear_modulus_gpa": 34.075, "electronic_dielectric_constant": 4.528, "hse06_gap_between_levels_at_gamma_ev": 2.185, "failures": [], "structure_from_the_learned_potential": {"cubic_cell_side_angstrom": 10.835, "positions_angstrom": {"In": [[7.54, 9.771, 1.653], [0.109, 2.634, 4.599], [3.364, 1.826, 5.014], [5.686, 1.942, 7.815], [0.427, 7.923, 6.624], [3.478, 7.569, 5.43], [1.67, 6.548, 0.684], [8.585, 0.054, 9.516], [4.315, 4.848, 2.682], [9.226, 9.02, 4.554], [6.473, 9.108, 7.391], [5.511, 9.902, 4.388], [6.62, 3.237, 5.064], [4.144, 7.576, 8.967], [5.199, 1.822, 2.137], [9.748, 6.092, 9.672], [0.058, 3.057, 10.176], [4.625, 4.623, 9.885]], "O": [[3.625, 3.029, 3.209], [4.286, 5.711, 4.803], [7.696, 10.367, 4.605], [7.554, 2.305, 6.641], [10.03, 4.152, 5.768], [9.392, 7.356, 5.722], [5.713, 9.042, 2.407], [0.444, 6.322, 8.037], [2.681, 8.365, 10.507], [5.414, 0.01, 6.612], [1.623, 1.306, 3.86], [9.977, 2.141, 2.681], [1.438, 2.059, 0.603], [1.278, 10.081, 1.87], [7.164, 9.4, 10.46], [9.407, 2.021, 9.19], [4.835, 2.978, 6.135], [0.896, 4.203, 3.186], [6.655, 3.266, 3.046], [3.75, 5.615, 8.035], [0.306, 9.566, 7.97], [8.257, 6.501, 0.34], [1.557, 6.538, 5.411], [3.136, 6.516, 2.272], [5.11, 6.694, 10.688], [4.629, 3.461, 0.832], [8.27, 10.1, 7.603], [6.469, 7.2, 8.303], [6.938, 0.864, 1.516], [10.813, 4.902, 0.292], [8.778, 4.684, 8.516], [3.379, 9.336, 4.38], [0.347, 9.553, 5.113], [6.747, 1.25, 9.479], [5.71, 8.123, 5.567], [8.322, 3.593, 0.751], [3.811, 2.461, 8.901], [9.63, 10.587, 0.502], [2.147, 3.511, 5.956], [5.018, 1.002, 4.022], [7.142, 5.204, 5.712], [4.139, 0.492, 0.638], [0.04, 7.715, 10.483], [10.145, 1.427, 6.155], [2.458, 0.744, 6.724], [8.896, 5.327, 3.086], [6.031, 6.066, 2.644], [2.908, 8.345, 7.32], [2.633, 5.069, 10.468], [4.843, 9.561, 8.864], [9.052, 8.687, 2.515], [0.42, 7.141, 2.269], [0.9, 3.56, 8.369], [6.221, 3.969, 8.753]], "Zn": [[5.607, 10.7, 10.288], [8.149, 2.175, 2.1], [3.3, 2.124, 10.702], [1.923, 2.761, 2.375], [9.386, 3.06, 7.364], [4.898, 7.472, 1.702], [2.292, 2.438, 7.693], [3.799, 4.629, 6.335], [6.15, 6.462, 4.607], [1.203, 8.798, 9.355], [2.896, 9.916, 0.849], [1.727, 10.115, 3.807], [10.636, 8.939, 1.199], [10.102, 4.176, 2.027], [3.668, 10.2, 7.332], [7.117, 5.424, 7.701], [0.583, 0.092, 6.63], [6.905, 7.458, 10.222], [7.372, 4.95, 1.787], [0.08, 0.816, 1.559], [1.914, 5.258, 8.726], [0.809, 4.93, 6.467], [7.717, 3.171, 9.797], [1.375, 6.075, 3.555], [9.341, 6.817, 1.948], [8.314, 0.582, 6.145], [8.986, 5.605, 5.013]]}}, "structure_relaxed_by_dft": {"cubic_cell_side_angstrom": 10.798, "positions_angstrom": {"In": [[7.527, 9.743, 1.635], [0.136, 2.636, 4.595], [3.36, 1.818, 4.995], [5.666, 1.935, 7.772], [0.447, 7.916, 6.632], [3.471, 7.538, 5.411], [1.652, 6.524, 0.699], [8.59, 0.019, 9.453], [4.297, 4.841, 2.661], [9.192, 8.996, 4.558], [6.444, 9.078, 7.368], [5.491, 9.873, 4.363], [6.599, 3.24, 5.025], [4.124, 7.546, 8.939], [5.18, 1.818, 2.117], [9.707, 6.084, 9.652], [0.01, 3.062, 10.148], [4.608, 4.596, 9.84]], "O": [[3.615, 3.021, 3.193], [4.271, 5.688, 4.776], [7.665, 10.346, 4.544], [7.524, 2.304, 6.603], [9.992, 4.138, 5.744], [9.369, 7.34, 5.731], [5.684, 9.03, 2.377], [0.436, 6.31, 8.027], [2.676, 8.319, 10.488], [5.39, 0.015, 6.583], [1.626, 1.299, 3.842], [9.947, 2.121, 2.698], [1.411, 2.058, 0.584], [1.282, 10.037, 1.867], [7.162, 9.353, 10.4], [9.391, 1.978, 9.13], [4.818, 2.978, 6.101], [0.908, 4.189, 3.174], [6.652, 3.246, 3.006], [3.728, 5.597, 8.008], [0.28, 9.572, 7.987], [8.215, 6.454, 0.357], [1.551, 6.525, 5.41], [3.117, 6.514, 2.278], [5.088, 6.656, 10.646], [4.637, 3.459, 0.823], [8.259, 10.036, 7.538], [6.432, 7.166, 8.266], [6.901, 0.862, 1.459], [10.789, 4.907, 0.302], [8.756, 4.662, 8.501], [3.371, 9.31, 4.377], [0.346, 9.518, 5.115], [6.745, 1.223, 9.412], [5.697, 8.097, 5.539], [8.353, 3.552, 0.72], [3.805, 2.467, 8.863], [9.58, 10.554, 0.518], [2.117, 3.493, 5.923], [5.016, 1.009, 4.002], [7.115, 5.189, 5.691], [4.117, 0.498, 0.642], [0.025, 7.703, 10.456], [10.104, 1.428, 6.121], [2.448, 0.746, 6.706], [8.852, 5.285, 3.086], [6.016, 6.048, 2.62], [2.869, 8.313, 7.298], [2.634, 5.043, 10.457], [4.814, 9.529, 8.843], [9.006, 8.649, 2.526], [0.404, 7.121, 2.285], [0.885, 3.56, 8.349], [6.201, 3.944, 8.715]], "Zn": [[5.601, 10.673, 10.264], [8.137, 2.139, 2.074], [3.264, 2.111, 10.65], [1.924, 2.747, 2.344], [9.352, 3.043, 7.331], [4.88, 7.455, 1.678], [2.269, 2.438, 7.67], [3.772, 4.619, 6.309], [6.142, 6.444, 4.574], [1.205, 8.79, 9.349], [2.908, 9.863, 0.868], [1.716, 10.079, 3.802], [10.593, 8.901, 1.224], [10.075, 4.157, 2.031], [3.641, 10.168, 7.318], [7.091, 5.396, 7.671], [0.578, 0.108, 6.622], [6.881, 7.42, 10.185], [7.348, 4.912, 1.754], [0.083, 0.803, 1.569], [1.901, 5.243, 8.725], [0.793, 4.927, 6.467], [7.692, 3.123, 9.746], [1.373, 6.055, 3.562], [9.29, 6.787, 1.971], [8.278, 0.587, 6.1], [8.958, 5.598, 5.008]]}}, "run_times": ["melt and quench on the learned potential PET-MAD-S 1.6, 6 runs (99 atoms): 2,056 to 3,878 s each on 16 vCPUs (AMD EPYC, Intel Xeon).", "r²SCAN response to a field in our DFT code, 4 runs (99 atoms): 30 to 32 s each on one H100."]}